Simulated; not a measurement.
{"formula": "Cs2KMg2I7", "space_group": "I4/mmm", "property": "Bader charges", "method": {"name": "r²SCAN+rVV10, with Bader's analysis of the density", "program": "our DFT code", "known_error": "In our tests on over 100 crystals, our DFT code's and VASP's mean charges of an element differed by 0.01 e in the median, and by about 0.3 e at most, in perchlorates, where our DFT code's match a calculation with all the electrons."}, "notes": ["A Bader charge is not an oxidation state: in a salt it's usually smaller, and in an alloy it also counts how the atoms share the space.", "Our own script averages the atoms' charges, and gives any maximum of the density on a bond between two like atoms of a non-metal or metalloid to those atoms.", "The values leave out spin–orbit coupling.", "The remaining notes are on the crystal's structure and ground state.", "The gap of a halide in r²SCAN+rVV10 is typically 25 to 35% too narrow, by our tests.", "With spin–orbit coupling a gap in r²SCAN+rVV10 is usually too narrow, so it needn't be nearer the real one than the gap without."], "structure": {"cell": {"a": 5.784, "c": 30.033}, "sites": [["Cs", "4e", 0, 0, 0.1792], ["K", "2a", 0, 0, 0], ["Mg", "4e", 0, 0, 0.4011], ["I", "2b", 0, 0, 0.5], ["I", "4e", 0, 0, 0.306], ["I", "8g", 0, 0.5, 0.0914]], "relaxed_in": "r²SCAN+rVV10", "starting_structure": "a calculated one from the Alexandria database"}, "values": {"mean_charges_e": {"Cs": 0.83, "K": 0.89, "Mg": 1.68, "I": -0.85}, "mean_basin_volumes_Å3": {"Cs": 40.9, "K": 25.9, "Mg": 6.5, "I": 52.6}}, "ground_state": {"method": "r²SCAN+rVV10", "program": "our DFT code", "energy_above_hull_meV_per_atom": 61, "magnetic_order": "none"}, "notes_on_the_results": {"notes": ["The basins leave out 3% of the cell, where the density is under 0.001 electrons per bohr³."]}, "run_times": {"this_property": ["Our DFT code, r²SCAN+rVV10 single point with Bader charges (12 atoms, 100 k-points): 60 s on 4 vCPUs (Intel Xeon)."]}}